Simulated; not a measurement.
{"formula": "Rb2LiAlCl6", "space_group": "Fm-3m", "property": "orbital make-up of the electronic states", "method": {"name": "r²SCAN+rVV10, with Löwdin's projections of the states", "program": "our DFT code", "known_error": "In our tests on 61 crystals, our DFT code and VASP agreed within 0.05 eV on a centre and 1 point on a share nine times in ten, but another choice of orbitals often changes a share by 10 to 60% of itself, and typically moves a centre by 0.1 eV, or by 0.3 for an early metal's d and 0.7 for a metal's p."}, "notes": ["Our DFT code projects the states on free atoms' orbitals, made orthogonal by Löwdin's method, and our own script averages over energy, so counts and shares are approximate.", "A shell's centre is the mean energy of the middle 80% of its filled states, over all its element's atoms, and its marks are the means around their 10% and 90% points. Its count includes its share of the bonds, so a formally empty shell has one too.", "Energies are from the valence-band top, and states are counted down to −17 eV. A shell may have gaps between its marks, so its centre is a mean and needn't be a level. Weight in a distant band can pull a mark far out, and the centre too.", "The shares of the highest filled and the lowest empty state are means over any states that are degenerate with them. Those within 0.3 eV can differ, since a flatter band nearby can outweigh that state.", "These states are calculated without spin–orbit coupling, which would split Rb 4p.", "The remaining notes are on the crystal's structure and ground state.", "The gap of a halide in r²SCAN+rVV10 is typically 25 to 35% too narrow, by our tests."], "caution": "Some of these results are doubtful; see the notes after them.", "values": {"filled_shells": {"Rb 4p": {"electrons_per_atom": 6.0, "centre_eV": -8.49, "lower_mark_eV": -8.6, "upper_mark_eV": -8.4}, "Al 3p": {"electrons_per_atom": 1.6, "centre_eV": null, "lower_mark_eV": null, "upper_mark_eV": -2.8}, "Cl 3p": {"electrons_per_atom": 5.6, "centre_eV": -1.56, "lower_mark_eV": -3.6, "upper_mark_eV": -0.4}}, "shares_within_0.3_eV_of_the_valence_band_top_percent": {"Cl 3p": 99}, "shares_within_0.3_eV_of_the_conduction_band_bottom_percent": {"Cl 3p": 15, "the rest": 85}, "shares_of_the_highest_filled_state_percent": {"Cl 3p": 100}, "shares_of_the_lowest_empty_state_percent": {"Cl 3p": 12, "the rest": 88}}, "structure": {"cell": {"a": 9.783}, "sites": [["Rb", "8c", 0.25, 0.25, 0.25], ["Li", "4a", 0, 0, 0], ["Al", "4b", 0.5, 0.5, 0.5], ["Cl", "24e", 0.2616, 0, 0]], "relaxed_in": "r²SCAN+rVV10", "starting_structure": "a calculated one from the Alexandria database"}, "ground_state": {"method": "r²SCAN+rVV10", "program": "our DFT code", "energy_above_hull_meV_per_atom": 0, "magnetic_order": "none"}, "notes_on_the_results": {"notes": ["Part of Al 3p lies far down, among the s bands, which pull its lower mark down to −14.0 eV, and can pull its centre too, which comes out at −8.22 eV, so neither is given as a value.", "The highest energy at which Rb 4p holds most of the states is −8.42 eV, and the next band begins 2.90 eV above that.", "The rest of the states lies in shells that aren't named, such as most elements' outer s, or in no orbital, as between the atoms. At the conduction-band bottom it is so large that the named shells are a poor description. Most metals' empty p shells aren't projected on, so their neighbours' counts and shares take in part of that weight."]}, "run_times": {"this_property": ["Our DFT code, r²SCAN+rVV10 single point with density of states (10 atoms, 5×5×5 k-mesh, 10×10×10 k-mesh for the density of states): 11 s on 16 vCPUs (Intel Xeon)."]}}